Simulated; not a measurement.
{"formula": "Pt3Zn", "space_group": "Pm-3m", "property": "Raman spectrum", "method": {"name": "harmonic modes at Γ, from force constants by perturbation theory in r²SCAN", "program": "The DFT code, with our own scripts for the modes and their symmetries", "known_error": "In our tests on 8 metals, half of 23 measured Raman lines were met within 2.1%, but three were 13 to 15% off."}, "notes": ["The k-points can move a metal's low modes far: in our tests a denser mesh raised one by half in one metal, and made a large imaginary one real in another.", "The values leave out spin–orbit coupling."], "values": {"lines_allowed_by_symmetry": 0, "strongest_line_cm-1": null, "strongest_line_percent_of_area": null, "strongest_line_efficiency_1e-9_per_cm_per_sr": 0, "total_efficiency_1e-9_per_cm_per_sr": 0, "lines": [], "optical_modes_by_where_symmetry_allows_them": {"infrared": "2T1u", "neither Raman nor infrared": "T2u"}}, "structure": {"cell": {"a": 3.895}, "sites": [["Pt", "3c", 0, 0.5, 0.5], ["Zn", "1a", 0, 0, 0]], "relaxed_in": "r²SCAN", "starting_structure": "a measured one from the Crystallography Open Database"}, "ground_state": {"method": "r²SCAN", "program": "dft", "energy_above_hull_meV_per_atom": 0, "magnetic_order": "none"}, "notes_on_the_results": {"notes": ["There is no first-order Raman line. Weaker scattering by pairs of phonons isn't calculated.", "A separate calculation of its harmonic spectrum, by frozen waves, found no imaginary mode at its own wavevectors."]}, "run_times": {"this_property": ["r²SCAN DFPT Γ-point phonons with their ground state (4 atoms, 3,456 k-points): 2.8 min on 16 vCPUs (AMD EPYC)."]}}